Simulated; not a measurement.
{"formula": "ScHfFe2", "space_group": "Fm-3m", "property": "magnetic ground state among collinear orders", "method": {"name": "r²SCAN", "program": "dft", "known_error": "On metals of V to Ni other than oxides and halides in our tests, it told rightly whether a magnet has a net moment or is an antiferromagnet in 82 of 96, made strong magnets' net moments 14% too large on average, and gave moments to 13 of 22 that have no magnetic order. Its competing phases and elements may have used any of our builds. Put on one zero, their energies agreed within 0.13 meV per atom in nine of ten, but about one magnetic run in fifty ended in another state."}, "notes": ["The moments are spins alone, and a site's is that within a sphere whose radius is about 0.4 of its atom's shortest bond.", "The values with spin–orbit coupling rest on a further run, with no atom moved and the spins started along c. All the others leave it out.", "r²SCAN puts the magnetic metals Cr, Fe and Co too low in energy beside many of their compounds, so one that has been made can seem unstable, most of all where that element is among its competing phases.", "Plain r²SCAN's moments in the antiferromagnetic metals that we tested were about right where the measured ones are large, but 1 to 2 μB too high where those are about 2 μB or less. Plain r²SCAN also gives moments, small or large, to many metals that have no magnetic order."], "caution": "Some of these results are doubtful; see the notes after them.", "structure": {"cell": {"a": 6.343}, "sites": [["Sc", "4a", 0, 0, 0], ["Hf", "4b", 0.5, 0.5, 0.5], ["Fe", "8c", 0.25, 0.25, 0.25]], "relaxed_in": "r²SCAN", "starting_structure": "a calculated one from the Alexandria database"}, "values": {"magnetic_order": "antiferromagnetic", "kind_of_order_is_decided_in_this_method": true, "net_moment_μB_per_formula_unit": 0.0, "site_moments_μB": {"Fe": [2.01, -2.01]}, "with_spin_orbit": {"sizes_of_spin_moments_μB": {"Fe": 2.0}}, "without_it_on_the_same_k_points": {"sizes_of_spin_moments_μB": {"Fe": 2.0}}, "list_of_orders": [{"order": "the ground state's order (spins opposed in 1/3 of the Fe–Fe pairs at 3.19 Å)", "energy_meV_per_magnetic_atom": -9.2}, {"order": "parallel spins on Fe with Hf opposed", "energy_meV_per_magnetic_atom": 0}, {"order": "spins opposed in half of the Fe–Fe pairs at 3.19 Å (1.0 μB on Fe)", "energy_meV_per_magnetic_atom": 98}, {"order": "spins opposed in half of the Fe–Fe pairs at 3.19 Å (1.2 μB on Fe)", "energy_meV_per_magnetic_atom": 109}, {"order": "spins opposed in all of the Fe–Fe pairs at 3.19 Å (0.8 μB on Fe)", "energy_meV_per_magnetic_atom": 121}]}, "ground_state": {"method": "r²SCAN", "program": "dft", "energy_above_hull_meV_per_atom": 214}, "notes_on_the_results": {"notes": ["By their coarse meshes of k-points, the list's energies can be several meV off.", "Spins are opposed in 1/3 of the Fe–Fe pairs at 3.17 Å and in 2/3 at 4.49 Å. The spins form alternating (100) layers, 3.2 Å apart.", "This is the lowest state found from 13 collinear starts. The list's distances and energies, per Fe, are from rougher runs with fewer k-points, on the structure relaxed from parallel spins. With the two compared states relaxed and with the full k-points, this state lies 11.9 meV per Fe below the state whose large Fe spins are parallel. The list leaves out further states, from +122 up.", "In its magnetic order, a distortion strains the crystal by up to 0.3%, which is averaged out in the structure that is given."]}}